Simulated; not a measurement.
{"formula": "Ni5AuAl6", "space_group": "Cmmm", "property": "electric field gradients and quadrupole couplings", "method": {"name": "r²SCAN", "program": "our DFT code", "known_error": "These runs use's own PAW data, which differ from the ground state's."}, "notes": ["The gradients are for atoms at rest. Vzz is the tensor's principal value of largest size. A coupling is the size of eQVzz/h, for the isotope's tabulated quadrupole moment Q (Stone, IAEA, INDC(NDS)-0833, 2021). A site's number counts its element's sites in the structure's order.", "Spin–orbit coupling is left out, which can move the gradients at and beside Au. In our tests it moved some heavy elements' by next to nothing, and Bi's in Bi₂Se₃ by over half."], "caution": "Some of these results are doubtful; see the notes after them.", "values": {"sites": {"Ni1": {"Vzz_1e21_V_per_m2": 1.1, "asymmetry": 0.07, "isotope": "61Ni", "quadrupole_coupling_size_MHz": 4.3, "highest_NQR_line_MHz": 2.15}, "Ni2": {"Vzz_1e21_V_per_m2": null}, "Ni3": {"Vzz_1e21_V_per_m2": null}, "Au": {"Vzz_1e21_V_per_m2": -2.19, "asymmetry": 0.5, "Vzz_axis": "along a", "isotope": "197Au", "quadrupole_coupling_size_MHz": 29.0, "highest_NQR_line_MHz": 15.1}, "Al1": {"Vzz_1e21_V_per_m2": -0.27, "asymmetry": 0.88, "isotope": "27Al", "quadrupole_coupling_size_MHz": 0.965, "highest_NQR_line_MHz": 0.26}, "Al2": {"Vzz_1e21_V_per_m2": 0.49, "asymmetry": 0.05, "isotope": "27Al", "quadrupole_coupling_size_MHz": 1.72, "highest_NQR_line_MHz": 0.517}}}, "structure": {"cell": {"a": 4.112, "b": 12.361, "c": 5.882}, "sites": [["Ni", "2a", 0, 0, 0], ["Ni", "4i", 0, 0.3366, 0], ["Ni", "4j", 0, 0.332, 0.5], ["Au", "2d", 0, 0, 0.5], ["Al", "4l", 0, 0.5, 0.2325], ["Al", "8n", 0, 0.1733, 0.2414]], "relaxed_in": "r²SCAN", "starting_structure": "a calculated one from the Alexandria database"}, "ground_state": {"method": "r²SCAN", "program": "our DFT code", "energy_above_hull_meV_per_atom": 47, "magnetic_order": "none"}, "notes_on_the_results": {"notes": ["In 10²¹ V/m², Vzz comes out as +0.1 (asymmetry 0.95) at Ni2 and −0.13 (asymmetry 0.48) at Ni3. That isn't given as a value, since it changes much with the k-points.", "At Au, a coarser mesh of k-points changes the gradient by 20%.", "By Löwdin's projections in our DFT code, Au's d orbitals hold 9.54 electrons, and dxy + dx²−y² − (dxz + dyz)/2 − dz² is 0.00, with z along the axis of Vzz. These counts move charge from anions to cations, so they compare only between sites with like neighbours, and to about 0.03 electron. A positive imbalance makes Vzz more positive, but uneven p orbitals, which aren't counted, often outweigh it.", "The gradient at Au is less sure than the known error says. Those of linear gold(I) were 11 to 38% too small, and those of square-planar gold(III) up to 1.9 mm/s off, most of all where the measured one is near zero.", "The gradient at Ni1 is less sure than the known error says. In our repeats of gradients over 0.3 × 10²¹ V/m² that passed our other checks, our DFT code's and VASP's sizes differed by over a quarter at 17 of 48 sites of Ni, against 4% of the sites of most other elements.", "At Ni1, Al1 and Al2, a coarser mesh of k-points may change the gradient by up to a quarter, or by 0.04 × 10²¹ V/m² where it is small.", "Where the asymmetry is near 1, Vzz's sign and axis say little.", "The remaining notes are on the crystal's structure and ground state.", "The crystal's relaxation began in space group P2/m with 12 atoms in the primitive cell, and ended within 0.03 Å of the higher symmetry of space group Cmmm."]}, "run_times": {"this_property": ["Our DFT code, r²SCAN single point with electric field gradients (12 atoms, 1,280 k-points): 77 s on 4 vCPUs (Intel Xeon).", "Our DFT code, r²SCAN single point with electric field gradients on a coarser k-mesh as a check (12 atoms, 576 k-points): 24 s on 4 vCPUs (Intel Xeon).", "Our DFT code, r²SCAN single point (12 atoms, 576 k-points): 38 s on 4 vCPUs (AMD EPYC).", "Together these used 9.3 vCPU-minutes."]}}